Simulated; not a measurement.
{"formula": "Ba5Ga2Se8", "space_group": "Cmce", "property": "Bader charges", "method": {"name": "r²SCAN+rVV10, with Bader's analysis of the density", "program": "our DFT code", "known_error": "In our tests on over 100 crystals, our DFT code's and VASP's mean charges of an element differed by 0.01 e in the median, and by about 0.3 e at most, in perchlorates, where our DFT code's match a calculation with all the electrons."}, "notes": ["Sites are numbered by element in the order of the structure's list, and are given only where an element's atoms differ by 0.05 e or more.", "A Bader charge is not an oxidation state: in a salt it's usually smaller, and in an alloy it also counts how the atoms share the space.", "Our own script averages the atoms' charges, and gives any maximum of the density on a bond between two like atoms of a non-metal or metalloid to those atoms.", "The remaining notes are on the crystal's structure and ground state.", "The gap in r²SCAN+rVV10 is typically 20 to 30% too narrow, by our tests."], "values": {"mean_charges_e": {"Ba": 1.45, "Ga": 1.05, "Se": -1.17}, "charges_of_unlike_sites_e": {"Ba1": 1.55, "Ba2": 1.44, "Ba3": 1.42, "Ga1": 1.1, "Ga2": 1.0, "Se1": -1.2, "Se2": -1.19, "Se3": -1.13, "Se4": -1.18, "Se5": -1.18}, "mean_basin_volumes_Å3": {"Ba": 27.1, "Ga": 13.9, "Se": 35.6}}, "structure": {"cell": {"a": 23.483, "b": 12.485, "c": 12.229}, "sites": [["Ba", "8e", 0.25, 0.2451, 0.25], ["Ba", "16g", 0.0968, 0.1575, 0.5049], ["Ba", "16g", 0.1, 0.0032, 0.8445], ["Ga", "8d", 0.2499, 0, 0], ["Ga", "8f", 0, 0.1864, 0.2299], ["Se", "8f", 0, 0.0229, 0.348], ["Se", "8f", 0, 0.1465, 0.0308], ["Se", "16g", 0.0928, 0.2448, 0.7575], ["Se", "16g", 0.1866, 0.0006, 0.6521], ["Se", "16g", 0.1873, 0.1517, 0.0016]], "relaxed_in": "r²SCAN+rVV10", "starting_structure": "a calculated one from the Materials Project"}, "ground_state": {"method": "r²SCAN+rVV10", "program": "our DFT code", "energy_above_hull_meV_per_atom": 0, "magnetic_order": "none"}, "run_times": {"this_property": ["Our DFT code, r²SCAN+rVV10 single point with Bader charges (60 atoms, 3×3×3 k-mesh): 88 s on 16 vCPUs (AMD EPYC)."]}}